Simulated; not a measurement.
{"formula": "Ti3Hg", "space_group": "Pm-3m", "property": "electric field gradients and quadrupole couplings", "method": {"name": "r²SCAN", "program": "dft", "known_error": "In our tests on 74 crystals, none a known magnet or with a U, 83 quadrupole couplings lay typically 10% from the measured ones, but small ones can be far off, and in four salts with nearly degenerate d orbitals Fe's Mössbauer splittings were mostly 1.6 to 3 times too large."}, "notes": ["The gradients are for atoms at rest. Vzz is the tensor's principal value of largest size. A coupling is the size of eQVzz/h, for the isotope's tabulated quadrupole moment Q (Stone, IAEA, INDC(NDS)-0833, 2021).", "Spin–orbit coupling is left out, which can move the gradients at and beside Hg. In our tests it moved some heavy elements' by next to nothing, and Bi's in Bi₂Se₃ by over half.", "The gradients are those of the magnetic state, whose order, uneven filling of the orbitals or slight distortion can give a site a gradient or an asymmetry that the structure's symmetry forbids. Where it makes a site's atoms differ, the largest is given. An NQR line leaves out the hyperfine field of that order, which would split it.", "The remaining notes are on the crystal's structure and ground state.", "A real form can lie above another if it is made at high pressure or temperature. DFT can also misrank two forms, as r²SCAN puts rutile above anatase, and hcp Co above bcc.", "r²SCAN can give a metal moments that are too large, or that the real one lacks, and can choose the wrong order."], "caution": "The crystal's structure or ground state is in some doubt; see the notes after the results.", "structure": {"cell": {"a": 4.16}, "sites": [["Ti", "3c", 0, 0.5, 0.5], ["Hg", "1a", 0, 0, 0]], "relaxed_in": "r²SCAN", "starting_structure": "a calculated one from the Materials Project"}, "values": {"sites": {"Ti": {"Vzz_1e21_V_per_m2": -0.39, "asymmetry": 0.0, "Vzz_axis": "along ⟨100⟩", "isotope": "49Ti", "quadrupole_coupling_size_MHz": 2.35, "highest_NQR_line_MHz": 0.504}, "Hg": {"Vzz_1e21_V_per_m2": 0.0}}}, "ground_state": {"method": "r²SCAN", "program": "dft", "energy_above_hull_meV_per_atom": 35, "magnetic_order": "ferromagnetic"}, "notes_on_the_results": {"notes": ["Among the atoms of Ti, Vzz lies along 3 different directions.", "The remaining notes are on the crystal's structure and ground state.", "The crystal lies 35 meV per atom above another structure of this formula, a measured one (COD 1523041) in space group Pm-3n."]}, "run_times": {"this_property": ["r²SCAN single point with electric field gradients, 3 runs (4 atoms, 13,718 k-points, spin-polarised): 28 to 32 s each on 16 vCPUs (AMD EPYC), summing to 89 s.", "r²SCAN single point with electric field gradients, 3 runs (4 atoms, 5,488 k-points, spin-polarised): 45 to 57 s each on 4 vCPUs (AMD EPYC), summing to 2.5 min.", "Together these used 34 vCPU-minutes."]}}